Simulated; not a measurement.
{"formula": "Pd14PtBi", "space_group": "Amm2", "property": "orbital make-up of the electronic states", "method": {"name": "r²SCAN, with Löwdin's projections of the states", "program": "our DFT code", "known_error": "In our tests on 61 crystals, our DFT code and VASP agreed within 0.05 eV on a centre and 1 point on a share nine times in ten, but another choice of orbitals often changes a share by 10 to 60% of itself, and typically moves a centre by 0.1 eV, or by 0.3 for an early metal's d and 0.7 for a metal's p."}, "notes": ["Our DFT code projects the states on free atoms' orbitals, made orthogonal by Löwdin's method, and our own script averages over energy, so counts and shares are approximate.", "A shell's centre is the mean energy of the middle 80% of its filled states, over all its element's atoms, and its marks are the means around their 10% and 90% points. Its count includes its share of the bonds, so a formally empty shell has one too.", "Energies are from the Fermi level, and states are counted down to −12 eV, or −17 for Bi 6s and Bi 6p. A shell may have gaps between its marks, so its centre is a mean and needn't be a level. Weight in a distant band can pull a mark far out, and the centre too.", "Densities of states are of both spins, and are converged to about 5%, except beside narrow peaks and in dips. Those at the Fermi level are averaged over about 0.1 eV, so beside a steep edge they take in its tail.", "The rest of the states lies in shells that aren't named, such as most elements' outer s, or in no orbital, as between the atoms. Most metals' empty p shells aren't projected on, so their neighbours' counts and shares take in part of that weight.", "These states are calculated without spin–orbit coupling, which would split Bi 6p and Pt 5d."], "caution": "The crystal's structure or ground state is in some doubt; see the notes after the results.", "structure": {"cell": {"a": 9.172, "b": 5.627, "c": 9.627}, "sites": [["Pd", "2a", 0, 0, 0], ["Pd", "2a", 0, 0, 0.4994], ["Pd", "4c", 0.2449, 0, 0.6672], ["Pd", "4c", 0.2484, 0, 0.1682], ["Pd", "4d", 0, 0.2494, 0.2493], ["Pd", "4e", 0.5, 0.2499, 0.5851], ["Pd", "8f", 0.2459, 0.2476, 0.4187], ["Pt", "2b", 0.5, 0, 0.3345], ["Bi", "2b", 0.5, 0, 0.8346]], "relaxed_in": "r²SCAN", "starting_structure": "a calculated one from the Alexandria database"}, "values": {"filled_shells": {"Pd 4d": {"electrons_per_atom": 9.3, "centre_eV": -2.48, "lower_mark_eV": -4.5, "upper_mark_eV": -0.5}, "Pt 5d": {"electrons_per_atom": 9.0, "centre_eV": -2.99, "lower_mark_eV": -5.0, "upper_mark_eV": -0.7}, "Bi 6s": {"electrons_per_atom": 1.7, "centre_eV": -11.53, "lower_mark_eV": -12.6, "upper_mark_eV": -2.4}, "Bi 6p": {"electrons_per_atom": 2.9, "centre_eV": -4.92, "lower_mark_eV": -6.5, "upper_mark_eV": -1.8}}, "states_at_the_fermi_level_per_eV_per_atom": 1.34, "mean_states_per_eV_per_atom_in_ranges_from_the_fermi_level": {"−1.5 to 0 eV": 1.72, "−0.3 to 0 eV": 1.71, "0 to 0.3 eV": 0.96, "0 to 1.5 eV": 0.43}, "shares_at_the_fermi_level_percent": {"Pd 4d": 87, "Pt 5d": 6, "Bi 6p": 1, "Bi 6s": 1, "the rest": 6}, "states_at_the_fermi_level_per_eV_per_atom_of_its_element": {"Pd 4d": 1.34, "Pt 5d": 1.2, "Bi 6s": 0.11, "Bi 6p": 0.23}}, "ground_state": {"method": "r²SCAN", "program": "our DFT code", "energy_above_hull_meV_per_atom": 40, "magnetic_order": "ferromagnetic", "kind_of_order_is_decided_in_this_method": false}, "notes_on_the_results": {"notes": ["Within 1.5 eV of the Fermi level the density of states, per eV and atom and averaged over about 0.1 eV, is highest (2.08) at −0.35 eV. Within 1.5 eV of the Fermi level it is lowest (0.25) at +1.25 eV.", "The remaining notes are on the crystal's structure and ground state.", "The magnetic order is undecided, since the lowest states are too close to rank with confidence. DFT often gives a metal weak moments that the real one lacks, so this one's may not be real."]}, "run_times": {"this_property": ["Our DFT code, r²SCAN single point with density of states (16 atoms, 196 k-points, 1,372-point k-mesh for the density of states, spin-polarised): 5.4 min on 16 vCPUs (Intel Xeon)."]}}